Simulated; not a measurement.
{"formula": "BaMg2Bi2", "space_group": "P-3m1", "property": "point defect", "of": {"defect": "K on Ba's site"}, "method": {"name": "r²SCAN+rVV10 supercell at one k-point, searched from several starting structures in PBEsol, corrected for its size, and set against HSE06's band edges", "program": "VASP 6.6.1, with our DFT code for the band edges and the permittivity, and pydefect 0.10.1 for the correction", "known_error": "Twenty-four acceptors' levels were 0.26 eV from measured ones on average, and mostly too deep; formation energies were 0.5 eV off for Schottky and Frenkel pairs, nearly all in halides, and a like calculation of neutral oxygen vacancies was 0.8 eV off."}, "notes": ["Charges from +1 to −1 were calculated, in a supercell of 50 atoms whose images lie 11.8 Å apart. There, at one mean-value k-point, away from Γ, VASP relaxed six defect structures with PBEsol, and then, with r²SCAN+rVV10, the best at each charge that the defect held. A relaxation stops, often at its first step in the second functional, once it is predicted to gain under 4 meV more in the first or 8 meV in the second, and that gain is counted. One that runs out of steps may have up to 50 meV left. The size correction (after Kumagai and Oba) uses a static permittivity of 15.5 to 17.2 by axis.", "Only the nearest neighbours are listed, so longer bonds may be left out.", "The remaining notes are on the crystal's structure and ground state.", "The ground state's two gaps alone don't show whether spin–orbit coupling has inverted the bands.", "Without spin–orbit coupling, the gap in r²SCAN+rVV10 of a compound of Pb, Bi or Po can be far wider than the real one, as it is in PbTe and Bi₂Te₃.", "With spin–orbit coupling a gap in r²SCAN+rVV10 is usually too narrow, unless the bands are inverted, so it needn't be nearer the real one than the gap without."], "values": {"host_band_gap_eV": 1.12, "stable_charges": [0, -1], "transition_levels": [{"charges": "0/-1", "above_valence_band_eV": 0.02, "below_conduction_band_eV": 1.1, "kind": "shallow acceptor"}], "formation_energy_with_fermi_level_at_valence_band_top_eV": {"0": 0.38, "-1": 0.4}, "formation_energy_with_fermi_level_in_mid_gap_eV": -0.16, "growth_for_these_energies": {"favours_the_defect": "most", "chemical_potentials_from_elements_at_0_K_eV": {"K": -1.29, "Ba": -2.8}, "in_equilibrium_with": ["elemental Bi", "solid KMg₄Bi₃ from our own calculations", "solid KMgBi from the Materials Project"]}}, "structure": {"cell": {"a": 4.864, "c": 8.247}, "sites": [["Ba", "1a", 0, 0, 0], ["Mg", "2d", "1/3", "2/3", 0.3778], ["Bi", "2d", "1/3", "2/3", 0.7357]], "relaxed_in": "r²SCAN+rVV10", "starting_structure": "a measured one from the Crystallography Open Database"}, "ground_state": {"method": "r²SCAN+rVV10", "program": "our DFT code", "energy_above_hull_meV_per_atom": 0, "magnetic_order": "none"}, "notes_on_the_results": {"notes": ["Aligned by the mean electrostatic potential, HSE06's valence-band top lies 0.15 eV below r²SCAN+rVV10's, and its conduction-band bottom level with r²SCAN+rVV10's, whose gap is 0.97 eV with the supercell's settings. These values leave out spin–orbit coupling, which narrows the ground state's gap by 0.59 eV. Unless it is said below, a deep level stays put while those edges move, so its depth changes by that edge's shift.", "The level (0/−1) is shallow: no deeper state of its hole was found by a search that began in PBEsol, and a hydrogen-like model with a calculated band mass of 0.33 free-electron masses binds it by roughly 0.018 eV.", "At a charge of −1, it has 6 Bi at 3.57 Å and 6 Mg at 4.18 Å, where Ba had 6 Bi at 3.56 Å and 6 Mg at 4.19 Å.", "With the Fermi level less than 0.73 eV below the conduction-band bottom its energy is below zero, so it would form until it had pushed the Fermi level back."]}, "run_times": {"this_property": ["Our DFT code, r²SCAN single point, 2 runs (5 atoms): 4 s (75 k-points) and 6 s (288 k-points) on 4 vCPUs (AMD EPYC).", "Our DFT code, r²SCAN single point with band energies, 4 runs (5 atoms): from 5 s (75 k-points, bands at 12 k-points) to 8 s (75 k-points, bands at 68 k-points) on 4 vCPUs (AMD EPYC), summing to 26 s.", "Our DFT code, HSE06 single point with band energies (5 atoms, 144 k-points, bands at 2 k-points): 38 s on 16 vCPUs (AMD EPYC).", "Our DFT code, r²SCAN DFPT Γ-point phonons, permittivity and Born charges with their ground state (5 atoms, 196 k-points, 847-point k-mesh for the density and further k-points of its own for the field's response): 57 s on 16 vCPUs (AMD EPYC).", "pydefect, finite-size charge corrections, 5 runs: 2 to 3 s each on 4 vCPUs, summing to 13 s.", "Its runs, timed or not, include those on the perfect crystal, and any on an element, but not those behind its hull of competing phases."]}}